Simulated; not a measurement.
{"formula": "Sr2AlGeP", "space_group": "P2_1/m", "property": "point defect", "of": {"defect": "Si on Al's site"}, "method": {"name": "HSE06 supercell at one k-point, with the atoms held where r²SCAN+rVV10 left them after a search in PBEsol, and corrected for its size", "program": "VASP 6.6.1, with our DFT code for the band gap and the permittivities, and pydefect 0.10.1 for the correction"}, "notes": ["Charges from +1 to −1 were calculated, in a supercell of 50 atoms whose images lie 10.9 Å apart. There, at one mean-value k-point, away from Γ, VASP relaxed ten defect structures with PBEsol, and then, with r²SCAN+rVV10, the best at each charge that the defect held. A relaxation stops, often at its first step in the second functional, once it is predicted to gain under 4 meV more in the first or 8 meV in the second, and that gain is counted. One that runs out of steps may have up to 50 meV left. The size correction (after Kumagai and Oba) uses a static permittivity of 17 to 22 by axis.", "Only the nearest neighbours are listed, so longer bonds may be left out."], "caution": "Some of these results are doubtful; see the notes after them.", "structure": {"cell": {"a": 7.521, "b": 4.246, "c": 9.296, "beta": 107.16}, "sites": [["Sr", "2e", 0.176, 0.25, 0.4004], ["Sr", "2e", 0.2295, 0.25, 0.9625], ["Al", "2e", 0.5078, 0.25, 0.7311], ["Ge", "2e", 0.6812, 0.25, 0.3031], ["P", "2e", 0.8235, 0.25, 0.8238]], "relaxed_in": "r²SCAN+rVV10", "starting_structure": "a calculated one from the Alexandria database"}, "values": {"host_band_gap_eV": 0.68, "stable_charges": [1, 0], "transition_levels": [{"charges": "+1/0", "above_valence_band_eV": null, "below_conduction_band_eV": null}]}, "ground_state": {"method": "r²SCAN+rVV10", "program": "our DFT code", "energy_above_hull_meV_per_atom": 47, "magnetic_order": "none"}, "notes_on_the_results": {"notes": ["VASP then ran HSE06 on three of the defect's structures and on the perfect cell, with the atoms held. Those are the states that were stable in r²SCAN or might become so, and the hybrid hasn't tested any other charge. The valence-band top is the perfect cell's highest level, moved by r²SCAN's step from its k-point to the true top, and the gap of 0.7 eV is HSE06's by our DFT code.", "A carrier is widely spread in the hybrid. In so small a cell its exchange with itself and the size correction then make its level too deep, so that isn't settled.", "A charge of −1 isn't counted, since its last carriers are probably the band's own, which only so small a cell holds near the defect.", "As the Fermi level rises through the gap, the defect's charge seems to go from +1 to 0, then −1. (+1/0) isn't settled, and came out 0.47 eV above the valence-band top and 0.21 eV below the conduction-band bottom. (0/−1) isn't settled, and came out 0.67 eV above the valence-band top and 0.01 eV below the conduction-band bottom.", "Counting from the valence-band top, the study from r²SCAN+rVV10's energies, in the same gap, has (+1/0) at 0.49 eV.", "At a charge of +1, it has 1 P at 2.18 Å and 2 Ge at 2.43 Å, where Al had 1 P at 2.27 Å and 2 Ge at 2.52 Å. At a charge of 0, with one unpaired electron, it has 1 P at 2.19 Å and 2 Ge at 2.44 Å, where Al had 1 P at 2.27 Å and 2 Ge at 2.52 Å. At a charge of −1, it has 1 P at 2.20 Å and 2 Ge at 2.46 Å, where Al had 1 P at 2.27 Å and 2 Ge at 2.52 Å.", "At a charge of 0 and −1 a carrier has a wide orbital, which in so small a cell gains up to 0.09 eV too much by exchange with itself, so it may be bound that much less.", "At a charge of −1 the extra electrons spread widely from each of the search's usual starting structures that settled in PBEsol, whose conduction band lies too low. So four distorted starting structures were relaxed again at a k-point where that band lies 0.36 eV higher. None gave a settled structure with those electrons localised in the gap. A DX centre isn't ruled out.", "The remaining notes are on the crystal's structure and ground state.", "In r²SCAN+rVV10, a gap as narrow as this crystal's is often half the real one, or less."], "on_the_method": {"known_error": "Twenty donors' levels were 0.13 eV from measured ones on average, but the eight deeper than 0.1 eV were 0.3 off and the worst 1.2."}}, "run_times": {"this_property": ["Our DFT code, r²SCAN single point, 2 runs (10 atoms): 9 s (36 k-points) and 24 s (144 k-points) on 4 vCPUs (AMD EPYC).", "Our DFT code, r²SCAN single point with band energies (10 atoms, 84 k-points, bands at 142 k-points): 16 s on 16 vCPUs (AMD EPYC).", "Our DFT code, r²SCAN single point with band energies, 3 runs (10 atoms, 84 k-points): from 18 s to 19 s (both of those: bands at 30 k-points) on 4 vCPUs (AMD EPYC), summing to 55 s.", "Our DFT code, HSE06 single point with band energies (10 atoms, 48 k-points, bands at 4 k-points): 1.9 min on 16 vCPUs (Intel Xeon).", "Our DFT code, r²SCAN single point with band energies (10 atoms, 72 k-points, bands at 4 k-points): 12 s on 4 vCPUs (Intel Xeon).", "Our DFT code, r²SCAN DFPT Γ-point phonons, permittivity and Born charges with their ground state (10 atoms, 84 k-points, 360-point k-mesh for the density and further k-points of its own for the field's response): 4.4 min on 16 vCPUs (Intel Xeon).", "pydefect, finite-size charge corrections, 12 runs: 2 to 3 s each on 4 vCPUs (AMD EPYC), summing to 30 s.", "Its runs, timed or not, include those on the perfect crystal, and the semilocal search for the defect's structures."]}}